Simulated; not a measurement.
{"formula": "Tl(BF4)F", "space_group": "P-1", "property": "relaxed structure and formation energy", "method": {"name": "r²SCAN", "program": "our DFT code", "known_error": "On oxides and halides in our tests, it missed measured formation enthalpies by 0.07 eV per atom and volumes by 1% on average. Its competing phases and elements may have used any of our builds. Put on one zero, their energies agreed within 0.13 meV per atom in nine of ten, but about one magnetic run in fifty ended in another state."}, "notes": ["DFT took every step of the relaxation. No distortion of lower symmetry was looked for, except any that an order of spins or orbitals brings, so the crystal may be unstable against one.", "The values with spin–orbit coupling rest on a further run, with no atom moved. All the others leave it out. In our tests on six compounds, our DFT code and VASP differed by 0.01 eV per atom on average in the coupling's effect on the formation energy.", "The hull is built from a list of measured and predicted phases of these elements, in the same method. Most of those were relaxed by a learned potential and then loosely by DFT, which in a few left the potential's cell as it was.", "Without spin–orbit coupling, which lowers free atoms of Tl, Pb, Bi and Po, the cohesive energy is too high.", "A label such as Tl1 counts that element's sites, in the structure's order.", "The formation energy is relative to hcp Tl, α-rhombohedral B and F₂ molecules.", "Our list of phases has no other structure of this formula, so none was compared.", "The gap of a halide in r²SCAN is typically 25 to 35% too narrow, by our tests."], "values": {"formation_energy_eV_per_atom": -2.619, "energy_above_hull_meV_per_atom": 24, "cohesive_energy_eV_per_atom": 4.43, "band_gap_eV": 3.17, "gap_is_direct": false, "least_direct_gap_eV": 3.26, "density_g_per_cm3": 4.78, "volume_Å3_per_atom": 15.39, "magnetic_order": "none", "formation_energy_with_spin_orbit_eV_per_atom": -2.595, "band_gap_with_spin_orbit_eV": 3.17, "least_direct_gap_with_spin_orbit_eV": 3.27, "dimensions_of_bonding": 3, "is_polar": false, "nearest_neighbours_Å": {"B–F": 1.36, "Tl–F": 1.99}, "neighbours": {"Tl1": "10 F at 2.92 to 3.21 Å", "Tl2": "6 F (2 at 1.99, 2 at 2.34 and 2 at 2.40 Å, the nearest two 180° apart)", "B": "4 F at 1.36 to 1.46 Å", "F1 and F4": "1 B at 1.36 to 1.37 Å and 1 Tl at 2.92 to 2.93 Å (B–F–Tl 129 to 138°)", "F2": "1 B at 1.43 Å and 1 Tl at 2.34 Å (B–F–Tl 122°)", "F3": "1 B at 1.46 Å and 3 Tl (1 at 2.40, 1 at 3.21 and 1 at 3.28 Å)", "F5": "3 Tl (1 at 1.99, 1 at 2.92 and 1 at 2.96 Å)"}, "lowest_mixture_of_other_formulas": [{"formula": "TlBF4", "space_group": "Pnma", "share_of_atoms": 0.429, "formation_energy_eV_per_atom": -2.831, "structure_is_from": "the Materials Project"}, {"formula": "BF3", "space_group": "P2_1/c", "share_of_atoms": 0.286, "formation_energy_eV_per_atom": -2.998, "structure_is_from": "the Materials Project"}, {"formula": "TlF3", "space_group": "Pnma", "share_of_atoms": 0.286, "formation_energy_eV_per_atom": -2.006, "structure_is_from": "the Materials Project"}], "energy_above_that_mixture_meV_per_atom": 24}, "structure": {"cell": {"a": 4.94, "b": 6.942, "c": 7.329, "alpha": 60.1, "beta": 81.6, "gamma": 83.99}, "sites": [["Tl", "1a", 0, 0, 0], ["Tl", "1h", 0.5, 0.5, 0.5], ["B", "2i", 0.0565, 0.3274, 0.3004], ["F", "2i", 0.142, 0.5321, 0.1409], ["F", "2i", 0.2362, 0.6745, 0.6719], ["F", "2i", 0.1317, 0.3022, 0.4964], ["F", "2i", 0.1631, 0.1542, 0.2724], ["F", "2i", 0.5105, 0.2234, 0.7778]], "relaxed_in": "r²SCAN", "before_relaxation": {"source": "a calculated one from the Alexandria database", "space_group": "P-1", "cell": {"a": 5.46, "b": 6.624, "c": 7.727, "alpha": 65.98, "beta": 74.02, "gamma": 83.87}, "sites": [["Tl", "1a", 0, 0, 0], ["Tl", "1h", 0.5, 0.5, 0.5], ["B", "2i", 0.0977, 0.3302, 0.2889], ["F", "2i", 0.1524, 0.5431, 0.1466], ["F", "2i", 0.1766, 0.7033, 0.6407], ["F", "2i", 0.1843, 0.3079, 0.4584], ["F", "2i", 0.205, 0.1666, 0.2244], ["F", "2i", 0.4464, 0.2463, 0.7618]]}}, "notes_on_the_results": {"notes": ["Through its 10 F, Tl1 shares edges with 4 Tl, and corners with 2 Tl and 6 B. Through its 6 F, Tl2 shares edges with 2 Tl, and corners with 2 Tl (Tl–F–Tl 127°) and 4 B. Through its 4 F, B shares corners with 5 Tl.", "No moments survive from a start with parallel spins.", "The band gap is indirect, from the zone-boundary point k = (0.5, 0.5, 0) to the zone-boundary point k = (0.5, 0, 0). The least direct gap lies at the zone-boundary point k = (0.5, 0.5, 0.5). Here k is in the reciprocal axes of the conventional cell."]}, "run_times": {"relaxation_and_ground_state": ["The learned potential PET-MAD, first guess at the structure, which DFT may not use (14 atoms): 18 s on 4 vCPUs (AMD EPYC).", "Our DFT code, r²SCAN single point, 2 runs (14 atoms, spin-polarised): 5 s (60 k-points) and 8 s (45 k-points) on 16 vCPUs.", "Our DFT code, r²SCAN single point (14 atoms, 36 k-points): 11 s on 4 vCPUs (Intel Xeon).", "Our DFT code, r²SCAN relaxation, 6 runs (14 atoms): from 8 s (36 k-points, 8 steps) to 31 s (200 k-points, 2 steps) on 16 vCPUs, summing to 93 s.", "Our DFT code, r²SCAN single point with band energies, 2 runs (14 atoms, 48 k-points): 9 s (bands at 185 k-points) and 12 s (bands at 66 k-points) on 16 vCPUs (Intel Xeon).", "Our DFT code, r²SCAN single point with band energies (14 atoms, 48 k-points, bands at 30 k-points): 19 s on 4 vCPUs (Intel Xeon).", "Our DFT code, r²SCAN+SOC single point with band energies (14 atoms, 36 k-points, bands at 14 k-points): 17 s on 16 vCPUs (AMD EPYC).", "Together these used 42 vCPU-minutes."]}}